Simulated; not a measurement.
{"title": "Ligand exchange on a hydrogen-ended face, on Si(110), with one H on each top Si atom: Si₂Cl₆ binds at Si–H and loses Cl as HCl", "sort": "ligand exchange on a hydrogen-ended face", "process": "Steps of this sort occur in a precursor's half-cycle of atomic layer deposition. These molecules and this surface are one of many combinations that were calculated for comparison, and need not be a working process.", "equation": "Si–H* + Si₂Cl₆ → Si–Si(SiCl₃)Cl₂* + HCl", "notation": "A star marks what is bound to the surface. SiCl₃ is trichlorosilyl.", "surface": "Si(110), with one H on each top Si atom", "molecules": ["Si₂Cl₆, hexachlorodisilane (HCDS)", "HCl, hydrogen chloride"], "series": [{"series": "on several surfaces: Si₂Cl₆ binds at X–H and loses Cl as HCl", "what_changes": "the surface", "here": "Si(110), with one H on each top Si atom"}], "method": {"slab": "The slab was cut from the bulk crystal, with 5 atomic layers and an H-capped back. The lowest layer and its H are held. The cell has r²SCAN+rVV10's own lattice constants. For this record DFT relaxed all but the 24 held atoms of the slab's 84 (Si₆₀H₂₄), in a periodic cell of 11.53 by 10.87 Å at 90° (1.25 nm²) that is 30 Å high. Any DFT that went into making the slab beforehand, as for its lattice constants, was done in our DFT code, another plane-wave PAW code.", "dft": "Plane-wave PAW DFT in VASP 6.6.1, with a cutoff of 500 eV, a 2×2 mesh of k-points shifted from Γ by 0.5 and 0.5 of a step, Gaussian smearing of 0.01 eV and a dipole correction. Each gas is one molecule in a box, at the same cutoff. The PAW datasets are VASP's Cl_h, H_GW and Si, whose projectors are applied in real space on slabs. Structures were converged on r²SCAN+rVV10's own forces, to 0.03 eV/Å unless a doubt says otherwise, by our optimiser, in which a learned potential only chooses the next point. Each energy is then a single point from a fresh start, with its total moment held at a whole number. Where a closed shell on a slab had orbitals that polarise easily, or a narrow gap, a start with opposed moments was tried too, and a triplet if that won, if the gap was narrow or, in r²SCAN+rVV10, if one atom had filled and empty levels close together. A molecule with a small gap was tried at other total moments. Other methods began from r²SCAN+rVV10's moments, and on a slab kept an open shell's total. The lowest state is given, and that search can miss a lower one. The values in HSE06-D3(BJ), rev-vdW-DF2 and RPBE are such single points on r²SCAN+rVV10's structures, and not those methods' own minima or saddles. RPBE has no dispersion term, so can put a state that dispersion binds, as it does a large adsorbed molecule, far too high. Short launches in RPBE start each run, seed its spins, and print the charges of r²SCAN+rVV10's orbitals, which they then hold still. Their energies and forces, of which VASP can warn, aren't used.", "search": "Paths were searched with the potential PET-MAD (PET-MAD-S 1.6, learned from r²SCAN without spin), with D3(BJ) added. From 2 choices of reacting atoms it relaxed 217 poses with the bonds half made, tried to climb from 29 of them to saddles, and drove the bonds from 20 other starts, and found 40 paths, repeats included. A second learned potential made 143 further searches for saddles and relaxed 200 poses of the adsorbed gas. The path that is given began as the second potential's proposal. 7 of the lowest paths were then tried in DFT. The record gives one that runs downhill from the gas if there is one, and otherwise the lowest, preferring those without side reactions. Each saddle has a negative curvature in DFT, and was followed down on both sides. A lower path, or another reaction altogether, may exist. Any barrier between the gas and the path's start wasn't searched for in DFT.", "clusters": "A value “on a cluster” is the slab's in HSE06-D3(BJ), plus the named method's less HSE06-D3(BJ)'s on H10Cl6Si6, which is cut from each structure around the reacting atoms, with H on its 7 cut bonds. A gas is its own cluster. Those runs are PySCF's, all-electron and scalar-relativistic (X2C), with density fitting and no counterpoise correction. The functionals are in x2c-TZVPPall with added diffuse functions, and the VV10 and rVV10 terms are evaluated on densities that were converged without them. Whatever the cluster leaves out, such as most of a molecule's binding by dispersion, stays the hybrid's. As a test of the cut, the change from r²SCAN+rVV10 to HSE06-D3(BJ) in the barrier differs by 0.08 eV between cluster and slab, or 3% of that value. In six other cases, ωB97M-V's values on a cluster lay a mean 0.07 eV (6%) from its values on the whole slab in our DFT code, mostly binding more, and 0.19 eV (25%) for one adsorption.", "zero_point_terms": "They are harmonic, from the vibrations of 15 atoms at and around the reacting bonds, with all the others held. Each is for r²SCAN+rVV10's own states, and needn't suit a method whose value is between others. DFT's are from central differences of 0.03 Å, which soften the turning of an X–H, so that a free H₂'s or HF's reads up to about 200i cm⁻¹. "}, "known_errors": ["This sort of step hasn't been checked against measurements. Where 17 of our saddles' energies from the gas were set against experiments, mostly for small molecules on silicon and metals, r²SCAN+rVV10 was off by 0.38 eV on average (70% of their mean size), and too low in 16. On the same structures the error was 0.30 eV (55%) in rev-vdW-DF2, 0.28 eV (51%) in RPBE. These checks, and any counts of repeated searches, are from calculations in our DFT code, another code. On our DFT code's structures for 81 cases, VASP's barriers and energies differed from that code's by a mean 0.016 eV in r²SCAN+rVV10 (1.4% of their mean size), by 0.009 eV or less in HSE06-D3(BJ) and RPBE (under 1%), and by 0.031 eV in rev-vdW-DF2 (3%). In the 38 quickest of 64 cases that were repeated whole, r²SCAN+rVV10's values differed by a median 0.013 eV (1%). But three of those searches ended with another path or site, and had values up to fourfold, or 1.5 eV, apart.", "In 97 random steps of this kind, searched with one potential, a second search with twice the tries found a path more than 0.1 eV lower, or one with no barrier, in 16, where barriers averaged 0.9 eV. Three slower ones hadn't ended, and neither search can find a mechanism that wasn't among its routes.", "In our DFT code, a finer k-mesh moved barriers and reaction energies by under 0.01 eV on average (under 1%), and by 0.17 eV at most.", "Energies are electronic ones, extrapolated to no smearing, with no zero-point, thermal or entropy terms and no spin–orbit coupling. They hold for this slab and coverage, and the slab's size wasn't varied for this case."], "reacting_bonds": {"site_and_mechanism": "at a SiH bonded to three Si, with that group's own hydrogen", "bonds_to_form": ["H76–Cl91", "Si85–Si52"], "bonds_to_break": ["Si52–H76", "Si85–Cl91"]}, "outcome": "One saddle was found on the path.", "values": [{"quantity": "barrier", "definition": "The energy of the saddle less that of the adsorbed complex. The path itself starts 0.05 eV above the latter, and no barrier between those two was calculated.", "eV": {"r²SCAN+rVV10": 2.55, "HSE06-D3(BJ)": 2.49, "rev-vdW-DF2": 2.32, "RPBE": 3.01, "ωB97M-V on a cluster": 2.83}, "agreement": "The slab's 3 methods with dispersion span 0.23 eV, or 9% of r²SCAN+rVV10's value.", "zero_point_term_to_add_eV": {"r²SCAN+rVV10": -0.09}}, {"quantity": "saddle's energy from the gas", "definition": "The energy of the saddle less that of the reactants apart. It's negative where the saddle lies below the gas's level.", "eV": {"r²SCAN+rVV10": 2.16, "HSE06-D3(BJ)": 1.94, "rev-vdW-DF2": 1.9, "RPBE": 3.35, "ωB97M-V on a cluster": 2.31}, "agreement": "The slab's 3 methods with dispersion agree on the sign, and span 0.26 eV, or 12% of r²SCAN+rVV10's value. RPBE, without dispersion, has the same sign as r²SCAN+rVV10.", "zero_point_term_to_add_eV": {"r²SCAN+rVV10": -0.08}}, {"quantity": "reverse barrier", "definition": "The energy of the saddle less that of the path's end.", "eV": {"r²SCAN+rVV10": 1.61, "HSE06-D3(BJ)": 1.74, "rev-vdW-DF2": 1.53, "RPBE": 1.85, "ωB97M-V on a cluster": 1.89}, "agreement": "The slab's 3 methods with dispersion span 0.21 eV, or 13% of r²SCAN+rVV10's value.", "zero_point_term_to_add_eV": {"r²SCAN+rVV10": -0.06}}, {"quantity": "largest rise", "definition": "Each method's own largest rise from one state to a later one, between the reactants and the products, among the states that it calculated. In r²SCAN+rVV10 it's from the adsorbed complex to the saddle.", "eV": {"r²SCAN+rVV10": 2.55, "HSE06-D3(BJ)": 2.49, "rev-vdW-DF2": 2.32, "RPBE": 3.35, "ωB97M-V on a cluster": 2.83}, "agreement": "The slab's 3 methods with dispersion span 0.23 eV, or 9% of r²SCAN+rVV10's value.", "zero_point_term_to_add_eV": {"r²SCAN+rVV10": -0.09}}, {"quantity": "adsorption energy", "definition": "The energy of the adsorbed complex less that of the reactants apart. It's negative where the gas binds, before it reacts. Only places near the reacting sites were searched.", "eV": {"r²SCAN+rVV10": -0.4, "HSE06-D3(BJ)": -0.55, "rev-vdW-DF2": -0.43, "RPBE": 0.34, "ωB97M-V on a cluster": -0.52}, "agreement": "The slab's 3 methods with dispersion agree on the sign, and span 0.15 eV, or 38% of r²SCAN+rVV10's value. RPBE, without dispersion, has the opposite sign to r²SCAN+rVV10.", "zero_point_term_to_add_eV": {"r²SCAN+rVV10": 0.01}}, {"quantity": "reaction energy", "definition": "The energy of the products apart less that of the reactants apart. It's negative where the step releases energy. The surface after was relaxed from this path's end, and may not be in its lowest form.", "eV": {"r²SCAN+rVV10": 0.75, "HSE06-D3(BJ)": 0.44, "rev-vdW-DF2": 0.58, "RPBE": 1.45, "ωB97M-V on a cluster": 0.62}, "agreement": "The slab's 3 methods with dispersion agree on the sign, and span 0.31 eV, or 41% of r²SCAN+rVV10's value. RPBE, without dispersion, has the same sign as r²SCAN+rVV10.", "zero_point_term_to_add_eV": {"r²SCAN+rVV10": -0.05}}, {"quantity": "reaction energy to the lowest product found", "definition": "The same equation's energy, to the lowest product of a separate search over sites and conformers, which a learned potential proposed and DFT relaxed. No path to that product was calculated. This case's series take this value. Its route or site, before it relaxed: at a SiH bonded to three Si, with that group's own hydrogen. In it Si52 is bonded to Si57, Si59, Si85 and Si47; Si85 is bonded to Cl90, Cl92, Si87 and Si52.", "eV": {"r²SCAN+rVV10": 0.68, "HSE06-D3(BJ)": 0.35, "rev-vdW-DF2": 0.52, "RPBE": 1.37}, "agreement": "The slab's 3 methods with dispersion agree on the sign, and span 0.33 eV, or 49% of r²SCAN+rVV10's value. RPBE, without dispersion, has the same sign as r²SCAN+rVV10."}, {"quantity": "reaction energy before anything leaves", "definition": "The energy of the path's end less that of the reactants apart.", "eV": {"r²SCAN+rVV10": 0.55, "HSE06-D3(BJ)": 0.2, "rev-vdW-DF2": 0.37, "RPBE": 1.5, "ωB97M-V on a cluster": 0.42}, "agreement": "The slab's 3 methods with dispersion agree on the sign, and span 0.35 eV, or 64% of r²SCAN+rVV10's value. RPBE, without dispersion, has the same sign as r²SCAN+rVV10.", "zero_point_term_to_add_eV": {"r²SCAN+rVV10": -0.02}}, {"quantity": "desorption energy of what leaves", "definition": "The energy of the products apart less that of the path's end. It includes the surface's relaxation afterwards, and no barrier to it was searched for.", "eV": {"r²SCAN+rVV10": 0.2, "HSE06-D3(BJ)": 0.23, "rev-vdW-DF2": 0.21, "RPBE": -0.06, "ωB97M-V on a cluster": 0.2}, "agreement": "The slab's 3 methods with dispersion agree on the sign, and span 0.03 eV, or 15% of r²SCAN+rVV10's value. RPBE, without dispersion, has the opposite sign to r²SCAN+rVV10.", "zero_point_term_to_add_eV": {"r²SCAN+rVV10": -0.03}}], "rate_constants": {"about": "log₁₀ of rates in s⁻¹ over one saddle at one site, by harmonic transition-state theory. Each takes its method's energies, and r²SCAN+rVV10's quantum vibrations of the atoms that the zero-point terms cover, with those under 50 cm⁻¹ raised to that. The spread is that of the methods with dispersion. It isn't the whole error, since tunnelling, other paths, anharmonic motion and the other atoms' entropy are left out. None is given where a barrier is too low for the theory, or from a molecule that the method binds by under 3kT. They haven't been checked against measurements, and aren't rates of growth or etching.", "tables": [{"of": "From the gas over the saddle. It's for a free site and an ideal gas at 1 Torr, and holds while adsorbed molecules mostly desorb again. None is given where they would mostly fill the site.", "rates": [{"celsius": 100, "log10_per_second": {"r²SCAN+rVV10": -28.7, "HSE06-D3(BJ)": -25.7, "rev-vdW-DF2": -25.1, "RPBE": -44.7, "ωB97M-V on a cluster": -30.7}, "spread_in_decades": 5.6}, {"celsius": 200, "log10_per_second": {"r²SCAN+rVV10": -22.5, "HSE06-D3(BJ)": -20.2, "rev-vdW-DF2": -19.7, "RPBE": -35.2, "ωB97M-V on a cluster": -24.1}, "spread_in_decades": 4.4}, {"celsius": 300, "log10_per_second": {"r²SCAN+rVV10": -18.4, "HSE06-D3(BJ)": -16.5, "rev-vdW-DF2": -16.1, "RPBE": -28.9, "ωB97M-V on a cluster": -19.8}, "spread_in_decades": 3.7}, {"celsius": 400, "log10_per_second": {"r²SCAN+rVV10": -15.6, "HSE06-D3(BJ)": -13.9, "rev-vdW-DF2": -13.6, "RPBE": -24.5, "ωB97M-V on a cluster": -16.7}, "spread_in_decades": 3.1}]}, {"of": "From the adsorbed complex over the saddle. The molecule can desorb instead, so this doesn't rank gases by how readily they react.", "rates": [{"celsius": 100, "log10_per_second": {"r²SCAN+rVV10": -20.8, "HSE06-D3(BJ)": -20.0, "rev-vdW-DF2": -17.7, "RPBE": null, "ωB97M-V on a cluster": -24.5}, "spread_in_decades": 6.8}, {"celsius": 200, "log10_per_second": {"r²SCAN+rVV10": -13.7, "HSE06-D3(BJ)": -13.1, "rev-vdW-DF2": -11.3, "RPBE": null, "ωB97M-V on a cluster": -16.6}, "spread_in_decades": 5.3}, {"celsius": 300, "log10_per_second": {"r²SCAN+rVV10": -9.1, "HSE06-D3(BJ)": -8.6, "rev-vdW-DF2": -7.1, "RPBE": null, "ωB97M-V on a cluster": -11.5}, "spread_in_decades": 4.4}, {"celsius": 400, "log10_per_second": {"r²SCAN+rVV10": -5.9, "HSE06-D3(BJ)": -5.4, "rev-vdW-DF2": -4.1, "RPBE": null, "ωB97M-V on a cluster": -7.9}, "spread_in_decades": 3.8}]}, {"of": "Backwards from the path's end over the saddle. The molecule can desorb instead, so this doesn't rank gases by how readily they react.", "rates": [{"celsius": 100, "log10_per_second": {"r²SCAN+rVV10": -9.4, "HSE06-D3(BJ)": -11.1, "rev-vdW-DF2": -8.3, "RPBE": null, "ωB97M-V on a cluster": -13.1}, "spread_in_decades": 4.8}, {"celsius": 200, "log10_per_second": {"r²SCAN+rVV10": -5.0, "HSE06-D3(BJ)": -6.4, "rev-vdW-DF2": -4.1, "RPBE": null, "ωB97M-V on a cluster": -8.0}, "spread_in_decades": 3.9}, {"celsius": 300, "log10_per_second": {"r²SCAN+rVV10": -2.2, "HSE06-D3(BJ)": -3.3, "rev-vdW-DF2": -1.5, "RPBE": null, "ωB97M-V on a cluster": -4.6}, "spread_in_decades": 3.1}, {"celsius": 400, "log10_per_second": {"r²SCAN+rVV10": -0.2, "HSE06-D3(BJ)": -1.2, "rev-vdW-DF2": 0.4, "RPBE": null, "ωB97M-V on a cluster": null}}]}]}, "notes": ["HSE06-D3(BJ)'s exact exchange is on VASP's coarser grid (PRECFOCK = Fast). "], "states": {"about": "All of these are r²SCAN+rVV10's, unless a key names another method. An atom's number is its place in the cell, and a bonded neighbour is any atom within about 1.3 times the sum of the covalent radii, which at a saddle can be a mere contact. Energies count from the surface before the step, with any arriving gas far away. An imaginary wavenumber is from DFT's curvature along a direction that the optimiser's model gave, so its size is roughly a lower limit. Stiff vibrations are the harmonic ones above 1300 cm⁻¹, of the atoms around the reacting bonds alone. A slab's gap and edges are those of the whole thin slab at its k-points, surface states and underside included, so they aren't the material's own. Those points omit Γ, so they can overstate even the slab's gap, and serve only to compare states. Where a molecule has no bound empty level, its LUMO is a state of its box. The dipole is the whole cell's, and is positive where its positive end is on top. Bader's charges are left out where their basins were doubtful, and on a slab with covalent bonds between like atoms, where their signs can mislead. Hirshfeld's are on another scale, and are usually several times smaller. ", "in_order": [{"state": "the surface before the step", "is": "a minimum", "lengths_Å": {"Si52–H76": 1.49}, "stiff_vibrations_per_cm": [2145, 2146, 2151], "bonded_neighbours_Å": {"Si52": "H76 1.49, Si59 2.34, Si57 2.34, Si47 2.35", "H76": "Si52 1.49"}, "hirshfeld_charges_e": {"Si52": 0.07, "H76": -0.07}, "gap_eV": {"r²SCAN+rVV10": 2.07, "HSE06-D3(BJ)": 2.51}, "band_edges_from_the_vacuum_eV": {"r²SCAN+rVV10": {"highest_filled": -5.31, "lowest_empty": -3.23}, "HSE06-D3(BJ)": {"highest_filled": -5.53, "lowest_empty": -3.02}}, "dipole_e_Å": 0.0}, {"state": "the arriving gas", "is": "a molecule of Si₂Cl₆", "lengths_Å": {"Si85–Cl91": 2.03}, "bonded_neighbours_Å": {"Si85": "Cl92 2.03, Cl90 2.03, Cl91 2.03, Si87 2.33", "Cl91": "Si85 2.03"}, "hirshfeld_charges_e": {"Si85": 0.26, "Cl91": -0.09}, "homo_lumo_gap_eV": {"r²SCAN+rVV10": 6.09, "HSE06-D3(BJ)": 6.83}}, {"state": "the adsorbed complex", "is": "a minimum off the path, the lowest that was found with the gas whole, which may lie at another site", "energy_eV": -0.4, "lengths_Å": {"Si85–Cl91": 2.03, "Cl88–H79": 2.87, "Cl92–H81": 2.91}, "stiff_vibrations_per_cm": [2131, 2153, 2159], "bonded_neighbours_Å": {"H79": "Si55 1.49", "H81": "Si57 1.49", "Si85": "Cl91 2.03, Cl92 2.03, Cl90 2.03, Si87 2.35", "Cl88": "Si87 2.03", "Cl91": "Si85 2.03", "Cl92": "Si85 2.03"}, "hirshfeld_charges_e": {"H79": -0.08, "H81": -0.08, "Si85": 0.27, "Cl88": -0.05, "Cl91": -0.09, "Cl92": -0.05}, "gap_eV": {"r²SCAN+rVV10": 2.07, "HSE06-D3(BJ)": 2.51}, "dipole_e_Å": 0.02}, {"state": "the path's start", "is": "a minimum", "energy_eV": -0.35, "lengths_Å": {"H76–Cl91": 3.12, "Si85–Si52": 4.89, "Si52–H76": 1.49, "Si85–Cl91": 2.03}}, {"state": "the saddle", "is": "a saddle", "energy_eV": 2.16, "lengths_Å": {"H76–Cl91": 1.73, "Si85–Si52": 2.66, "Si52–H76": 1.81, "Si85–Cl91": 2.6}, "angles_deg": {"Si52–H76–Cl91": 169, "Si85–Cl91–H76": 43, "H76–Si52–Si85": 42, "Cl91–Si85–Si52": 84}, "imaginary_wavenumber_per_cm": 709, "stiff_vibrations_per_cm": [2194, 2212], "bonded_neighbours_Å": {"Si52": "H76 1.81, Si59 2.35, Si57 2.35, Si47 2.44, Si85 2.66", "H76": "Si85 1.78, Si52 1.81", "Si85": "H76 1.78, Cl92 2.04, Cl90 2.10, Cl91 2.60, Si87 2.37, Si52 2.66", "Cl91": "Si85 2.60"}, "hirshfeld_charges_e": {"Si52": 0.05, "H76": -0.01, "Si85": 0.23, "Cl91": -0.13}, "gap_eV": {"r²SCAN+rVV10": 1.88, "HSE06-D3(BJ)": 2.32}, "dipole_e_Å": -0.38}, {"state": "the path's end", "is": "a minimum", "energy_eV": 0.55, "lengths_Å": {"H76–Cl91": 1.29, "Si85–Si52": 2.38, "Si52–H76": 5.32, "Si85–Cl91": 4.89}, "stiff_vibrations_per_cm": [2168, 2184, 2851], "bonded_neighbours_Å": {"Si52": "Si59 2.35, Si57 2.36, Si85 2.38, Si47 2.40", "H76": "Cl91 1.29", "Si85": "Cl90 2.07, Cl92 2.08, Si87 2.38, Si52 2.38", "Cl91": "H76 1.29"}, "hirshfeld_charges_e": {"Si52": 0.01, "H76": 0.07, "Si85": 0.19, "Cl91": -0.09}, "gap_eV": {"r²SCAN+rVV10": 2.05, "HSE06-D3(BJ)": 2.48}, "dipole_e_Å": -0.36}, {"state": "the surface after the step", "is": "a minimum", "lengths_Å": {"Si85–Si52": 2.39}, "stiff_vibrations_per_cm": [2164, 2182], "bonded_neighbours_Å": {"Si52": "Si59 2.35, Si57 2.37, Si85 2.39, Si47 2.39", "Si85": "Cl92 2.06, Cl90 2.07, Si87 2.38, Si52 2.39"}, "hirshfeld_charges_e": {"Si52": 0.01, "Si85": 0.19}, "gap_eV": {"r²SCAN+rVV10": 2.05, "HSE06-D3(BJ)": 2.48}, "band_edges_from_the_vacuum_eV": {"r²SCAN+rVV10": {"highest_filled": -5.78, "lowest_empty": -3.73}, "HSE06-D3(BJ)": {"highest_filled": -6.04, "lowest_empty": -3.56}}, "dipole_e_Å": -0.33}, {"state": "the leaving gas", "is": "a molecule of HCl", "lengths_Å": {"H76–Cl91": 1.28}, "stiff_vibrations_per_cm": [2977], "bonded_neighbours_Å": {"H76": "Cl91 1.28", "Cl91": "H76 1.28"}, "hirshfeld_charges_e": {"H76": 0.11, "Cl91": -0.11}, "homo_lumo_gap_eV": {"r²SCAN+rVV10": 7.8, "HSE06-D3(BJ)": 8.31}}]}, "structures": {"about": "Positions in Å of the reacting groups and the atoms that hold them, with the vacuum along +z. The slab is periodic in its plane, so two bonded atoms may be printed a cell apart. The minima and saddles are r²SCAN+rVV10's.", "the path's start": "Si47 9.61 8.15 12.95; Si52 9.62 9.51 14.86; Si57 7.70 10.86 14.88; Si59 11.54 10.86 14.87; H76 9.63 8.61 16.06; Si85 9.83 8.25 19.58; Cl86 12.56 10.37 18.58; Si87 12.14 8.66 19.61; Cl88 12.79 8.87 21.52; Cl89 13.13 7.11 18.75; Cl90 8.84 9.85 18.82; Cl91 9.44 6.61 18.45; Cl92 9.17 7.90 21.48", "the saddle": "Si47 9.61 8.17 13.10; Si52 9.61 9.73 14.98; Si57 7.60 10.94 14.86; Si59 11.62 10.95 14.83; H76 9.62 8.48 16.28; Si85 9.63 9.64 17.63; Cl86 12.95 10.75 18.53; Si87 11.59 9.28 18.91; Cl88 10.89 9.50 20.81; Cl89 12.59 7.53 18.78; Cl90 9.68 11.74 17.79; Cl91 9.64 7.06 17.28; Cl92 7.76 9.33 18.42", "the path's end": "Si47 9.62 8.15 13.06; Si52 9.65 9.61 14.96; Si57 7.67 10.90 14.86; Si59 11.58 10.94 14.83; H76 9.43 5.72 18.59; Si85 9.83 9.17 17.30; Cl86 13.05 10.34 18.48; Si87 11.75 8.78 18.64; Cl88 11.02 8.74 20.54; Cl89 12.78 7.04 18.36; Cl90 9.37 11.02 18.12; Cl91 9.80 4.50 18.74; Cl92 8.41 7.86 18.07"}, "run_times": ["search for the step's paths with the learned potential PET-MAD and D3(BJ) (92 atoms): 2,249 s on 16 vCPUs (Intel Xeon).", "first guesses at the step's saddles with the learned potential PET-MAD and D3(BJ) (92 atoms): 283 s on 16 vCPUs (AMD EPYC).", "searches for saddles and their ends with a learned potential, and not DFT, 3 runs (92 atoms): 14 to 142 s each on one shared H100.", "relaxations with a learned potential, and not DFT, 2 runs (90 to 92 atoms): 17 to 23 s each on one shared H100.", "checks of the proposed structures with the learned potential PET-MAD and D3(BJ), 2 runs (92 atoms): 27 to 76 s each on 8 vCPUs (AMD EPYC).", "search for the lowest product with the learned potential PET-MAD and D3(BJ) (92 atoms): 204 s on 16 vCPUs (AMD EPYC).", "single points of a molecule or a capped cluster in HSE06-D3(BJ), ωB97M-V, r²SCAN+rVV10, in a triple-zeta basis, in PySCF, 3 runs (2 to 14 atoms): 8 to 69 s each on 8 vCPUs (AMD EPYC).", "single points of a molecule or a capped cluster in HSE06-D3(BJ), ωB97M-V, r²SCAN+rVV10, in a triple-zeta basis, in PySCF, 4 runs (20 to 22 atoms): 196 to 260 s each on 16 vCPUs (AMD EPYC, Intel Xeon)."]}